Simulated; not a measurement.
{"formula": "C6H14Mn2N2O10P2", "space_group": "P2_1/c", "property": "Bader charges", "method": {"name": "r²SCAN+rVV10, with Bader's analysis of the density", "program": "our DFT code", "known_error": "In our tests on over 100 crystals, our DFT code's and VASP's mean charges of an element differed by 0.01 e in the median, and by about 0.3 e at most, in perchlorates, where our DFT code's match a calculation with all the electrons."}, "notes": ["Sites are numbered by element in the order of the structure's list, and are given only where an element's atoms differ by 0.05 e or more.", "A Bader charge is not an oxidation state: in a salt it's usually smaller, and in an alloy it also counts how the atoms share the space.", "Our own script averages the atoms' charges, and gives any maximum of the density on a bond between two like atoms of a non-metal or metalloid to those atoms.", "The remaining notes are on the crystal's structure and ground state.", "Without a U, the gap in r²SCAN+rVV10 of a compound with moments on an open d shell can be several times too narrow.", "r²SCAN+rVV10 can choose the wrong magnetic order, or give one to a crystal that really has none."], "values": {"mean_charges_e": {"N": -1.15, "H": 0.12, "Mn": 1.59, "C": 0.77, "P": 3.66, "O": -1.45}, "charges_of_unlike_sites_e": {"H1": 0.11, "H2": 0.09, "H3": 0.08, "H4": 0.52, "H5": 0.09, "H6": 0.52, "H7": -0.6, "C1": 0.28, "C2": 1.74, "C3": 0.29, "O1": -1.27, "O2": -1.31, "O3": -1.55, "O4": -1.54, "O5": -1.55}, "mean_basin_volumes_Å3": {"N": 10.4, "H": 5.4, "Mn": 10.2, "C": 6.8, "P": 3.7, "O": 15.9}}, "structure": {"cell": {"a": 6.007, "b": 10.63, "c": 10.313, "beta": 99.07}, "sites": [["N", "4e", 0.2057, 0.0697, 0.0118], ["H", "4e", 0.0504, 0.1958, 0.1254], ["H", "4e", 0.0856, 0.6799, 0.5387], ["H", "4e", 0.0671, 0.0188, 0.8202], ["H", "4e", 0.2981, 0.0325, 0.0985], ["H", "4e", 0.3062, 0.5692, 0.3868], ["H", "4e", 0.3036, 0.137, 0.9744], ["H", "4e", 0.26, 0.7151, 0.7693], ["Mn", "4e", 0.3843, 0.1119, 0.4083], ["C", "4e", -0.0018, 0.1286, 0.0469], ["C", "4e", 0.0721, 0.5529, 0.0378], ["C", "4e", 0.1503, 0.5283, 0.4088], ["P", "4e", 0.4687, 0.6543, 0.7703], ["O", "4e", 0.0146, 0.1174, 0.382], ["O", "4e", 0.2677, 0.5655, 0.0098], ["O", "4e", 0.3827, 0.1851, 0.6009], ["O", "4e", 0.4148, 0.513, 0.7509], ["O", "4e", 0.4368, 0.2059, 0.8487]], "relaxed_in": "r²SCAN+rVV10", "starting_structure": "a measured one from the Crystallography Open Database"}, "ground_state": {"method": "r²SCAN+rVV10", "program": "our DFT code", "energy_above_hull_meV_per_atom": 157, "magnetic_order": "antiferromagnetic"}, "run_times": {"this_property": ["Our DFT code, r²SCAN+rVV10 single point with Bader charges (72 atoms, 60 k-points, spin-polarised): 3.6 min on 16 vCPUs (AMD EPYC)."]}}